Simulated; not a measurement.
{"formula": "Rh5ZnGa4", "space_group": "P4/mmm", "property": "relaxed structure and formation energy", "method": {"name": "r²SCAN", "program": "dft", "known_error": "On alloys and other crystals with few anions or none in our tests, it missed measured formation enthalpies by 0.05 eV per atom and volumes by 1.5% on average. Its competing phases and elements may have used any of our builds. Put on one zero, their energies agreed within 0.13 meV per atom in nine of ten, but about one magnetic run in fifty ended in another state."}, "notes": ["A learned potential took the relaxation's first steps, and DFT finished it. No distortion of lower symmetry was looked for, except any that an order of spins or orbitals brings, so the crystal may be unstable against one.", "The hull is built from a list of measured and predicted phases of these elements, in the same method. Most of those were relaxed by a learned potential and then loosely by DFT, which in a few left the potential's cell as it was.", "In our tests the cohesive energies of 22 transition metals missed by 0.4 eV per atom on average, and a compound carries its elements' errors in proportion.", "The states at the Fermi level are averaged over about 0.1 eV.", "A label such as Rh1 counts that element's sites, in the structure's order.", "The formation energy is relative to fcc Rh, hcp Zn and α-Ga.", "Our list of phases has no other structure of this formula, so none was compared."], "structure": {"cell": {"a": 2.997, "c": 14.986}, "sites": [["Rh", "1a", 0, 0, 0], ["Rh", "2g", 0, 0, 0.1992], ["Rh", "2g", 0, 0, 0.3972], ["Zn", "1d", 0.5, 0.5, 0.5], ["Ga", "2h", 0.5, 0.5, 0.101], ["Ga", "2h", 0.5, 0.5, 0.3037]], "relaxed_in": "r²SCAN", "before_relaxation": {"source": "a calculated one from the Open Quantum Materials Database", "space_group": "P4/mmm", "cell": {"a": 3.029, "c": 15.165}, "sites": [["Rh", "1a", 0, 0, 0], ["Rh", "2g", 0, 0, 0.1991], ["Rh", "2g", 0, 0, 0.3968], ["Zn", "1d", 0.5, 0.5, 0.5], ["Ga", "2h", 0.5, 0.5, 0.101], ["Ga", "2h", 0.5, 0.5, 0.3037]]}}, "values": {"formation_energy_eV_per_atom": -0.717, "energy_above_hull_meV_per_atom": 15, "cohesive_energy_eV_per_atom": 4.72, "band_gap_eV": 0.0, "states_at_fermi_level_per_eV_per_atom": 0.18, "unenhanced_sommerfeld_coefficient_mJ_per_K2_per_mol_of_atoms": 0.43, "density_g_per_cm3": 10.6, "volume_Å3_per_atom": 13.46, "magnetic_order": "none", "dimensions_of_bonding": 3, "is_polar": false, "nearest_neighbours_Å": {"Rh–Ga": 2.54, "Rh–Zn": 2.62}, "neighbours": {"Rh1": "8 Ga at 2.60 Å and 6 Rh (2 at 2.99 and 4 at 3.00 Å)", "Rh2": "8 Ga (4 at 2.58 and 4 at 2.63 Å) and 6 Rh (1 at 2.97, 1 at 2.99 and 4 at 3.00 Å)", "Rh3": "4 Ga at 2.54 Å, 4 Zn at 2.62 Å and 6 Rh (1 at 2.97, 4 at 3.00 and 1 at 3.08 Å)", "Zn": "8 Rh at 2.62 Å, 2 Ga at 2.94 Å and 4 Zn at 3.00 Å", "Ga1": "8 Rh (4 at 2.58 and 4 at 2.60 Å) and 6 Ga (4 at 3.00, 1 at 3.03 and 1 at 3.04 Å)", "Ga2": "8 Rh (4 at 2.54 and 4 at 2.63 Å), 1 Zn at 2.94 Å and 5 Ga (4 at 3.00 and 1 at 3.04 Å)"}, "lowest_mixture_of_other_formulas": [{"formula": "Rh6ZnGa5", "space_group": "Cmmm", "share_of_atoms": 0.6, "formation_energy_eV_per_atom": -0.733, "structure_is_from": "Alexandria"}, {"formula": "Rh4ZnGa3", "space_group": "R-3m", "share_of_atoms": 0.4, "formation_energy_eV_per_atom": -0.732, "structure_is_by_analogy": true}], "energy_above_that_mixture_meV_per_atom": 15}, "notes_on_the_results": {"notes": ["The relaxed crystal is itself among the listed phases, one from OQMD.", "No lower state came from starting with parallel spins."]}, "run_times": {"relaxation_and_ground_state": ["The learned potential PET-MAD, first guess at the structure, which DFT may not use (10 atoms): 12 s on 4 vCPUs (AMD EPYC).", "r²SCAN single point, 5 runs (10 atoms): from 10 s (64 k-points, spin-polarised) to 18 s (676 k-points) on 4 vCPUs (AMD EPYC), summing to 73 s.", "r²SCAN relaxation (10 atoms, 324 k-points, 5 steps): 9 s on 16 vCPUs (AMD EPYC).", "r²SCAN single point with band energies (10 atoms, 324 k-points, bands at 169 k-points): 9 s on 16 vCPUs (AMD EPYC).", "Together these used 10 vCPU-minutes."]}}